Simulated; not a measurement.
{"material": "amorphous Hf₀.₈Zr₀.₂O₂ on 4H-SiC", "family": "amorphous insulators on GaN and silicon carbide", "design": {"channel": "4H-SiC", "host": "Hf", "guest": "Zr", "share": 0.2, "nitrogen": 0}, "what": "band alignment of amorphous Hf₀.₈Zr₀.₂O₂ on 4H-SiC(0001)", "method": "The line-up is the mean of 10 stacks in r²SCAN, and the insulator's edges are the median of 6 vibrating cells in dielectric-dependent PBE0. All were quenched with the learned potential PET-MAD. The channel's edges are HSE06's, with spin–orbit coupling. The code is our DFT code, but for the channel's lattice and spin–orbit shift and the permittivity, which are VASP's. The interfaces are abrupt, with no interlayer. A stack has a gap if r²SCAN gives it over 0.3 eV at its one k-point. The others are averaged in, and the barriers are unsound if they are the majority. The optical permittivity is from r²SCAN in VASP.", "check_against_measurements": {"summary": "Barriers for holes were compared with 18 photoemission values from three groups, mostly of simple oxides on GaN. A change of insulator within one group's values was 0.63 eV off, against 1.03 eV for predicting no change, but among the metal oxides alone it was hardly better than predicting no change. Barriers for electrons failed the same check (1.6 eV off, no better than no change), and oxynitrides, the interface's own dipole and the other properties are unchecked.", "properties": {"barrier for holes": {"bar": "missed, with an error in a change of 0.63 eV, where 0.5 was allowed and predicting no change gives 1.03", "least_change_taken_as_resolved": "0.65 eV"}}, "failed": {"barrier for electrons": "an error in a change of 1.63 eV, against a bar of 0.50 and 1.60 for predicting no change"}}, "known_limit": "Against 12 measured cases on GaN and SiC, ten of this method's conduction edges were within about 0.8 eV, as often high as low. MgO's was about 3 eV too low, and that of an oxide of Al and Ti 1.5 eV too high. So a change in the barrier for electrons between insulators was no better than predicting none.", "caveats": ["By our own rule, a cell is partly crystallised if its cations' strongest Bragg peak is over half a perfect crystal's. Glassy ones have 0.15 to 0.4 of it, and some lie between.", "The hybrid's gaps of these glasses can miss those of real films by about 2 eV either way. Silica's is 9.9 eV against a measured 8.9 (Afanas'ev and Stesmans, 2000), and MgO's barriers on GaN are 2.3 eV for holes and 0.1 for electrons, against a measured 1.2 and 2.8 (Supardan and colleagues, 2019)."], "against_photoemission": "This very pair wasn't compared. In the check's HfO₂ on 4H-SiC, the insulator's conduction edge over the channel's valence edge is 0.23 eV above one group's measured value, and the barrier for holes is 0.57 eV above one group's measured value. This design may miss by another amount.", "percent_of_stacks_with_a_gap": 100.0, "channel_gap_ev": 3.137, "values": {"electron_barrier_ev": 0.917, "hole_barrier_ev": 2.011, "insulator_gap_ev": 6.065, "density_g_cm3": 8.292, "optical_permittivity": 4.254}, "standard_errors_of_sampling": {"electron_barrier_ev": 0.078, "hole_barrier_ev": 0.066, "insulator_gap_ev": 0.09, "density_g_cm3": 0.069, "optical_permittivity": 0.045}, "partly_crystallised_but_counted_with_the_rest": {"stacks": "0 of 10", "cells_of_the_glass": "0 of 6"}, "definitions": "The barrier for holes is the channel's valence edge less the insulator's, and that for electrons is the insulator's conduction edge less the channel's. By our own rule, the glass's valence edge passes over one filled level for every 20 anions, which in oxides usually puts it 0.2 to 0.7 eV under the highest, and with nitrogen can put it further. Its conduction edge passes over up to as many empty levels that are spread over fewer than ten atoms.", "run_times": ["r²SCAN and HSE06 on the channel's crystal in our DFT code (8 atoms): 8 s on 16 vCPUs (Intel Xeon).", "melt, quench and vibrations of the glass with PET-MAD, 6 runs (105 atoms): 1,433 to 2,146 s each on 4 vCPUs (AMD EPYC).", "r²SCAN relaxation of the glass in our DFT code, 6 runs (105 atoms): 159 to 619 s each on 16 vCPUs (AMD EPYC, Intel Xeon).", "levels of the glass in our DFT code, once with HSE06 and twice with dielectric-dependent PBE0, 6 runs (105 atoms): 418 to 557 s each on 16 vCPUs (AMD EPYC).", "melt and quench of the insulator on the channel with PET-MAD, 10 runs (270 atoms): 1,040 to 2,399 s each on 16 vCPUs (AMD EPYC, Intel Xeon).", "r²SCAN relaxation of the stack in our DFT code, 10 runs (366 atoms): 287 to 881 s each on 16 vCPUs (AMD EPYC, Intel Xeon)."]}